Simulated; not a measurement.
{"formula": "Rb4AgCu3F12", "space_group": "I4/mmm", "property": "effective masses", "method": {"name": "r²SCAN without spin–orbit coupling or phonons, as the bare bands' conductivity masses, averaged over each edge's carriers at 300 K", "program": "The DFT code and BoltzTraP2 26.3.1", "known_error": "We have no test on magnets, whose masses depend strongly on the functional."}, "notes": ["A carrier's mass is the harmonic mean over directions.", "The distance to the next band is the least at one k-point, among the states within 0.1 eV of the edge.", "The moments are held in their order, which a real crystal may have lost at 300 K. Another order, even of nearly the same energy, can halve or double a heavy mass.", "The calculated cell is nearly 8 copies of a smaller one. That folds the bands, so the next band can be the same one, brought from another wavevector.", "The remaining notes are on the crystal's structure and ground state.", "r²SCAN can choose the wrong magnetic order, or give one to a crystal that really has none."], "caution": "Some of these results are doubtful; see the notes after them.", "structure": {"cell": {"a": 8.437, "c": 8.184}, "sites": [["Rb", "8f", 0.25, 0.25, 0.25], ["Ag", "2a", 0, 0, 0], ["Cu", "2b", 0, 0, 0.5], ["Cu", "4c", 0, 0.5, 0], ["F", "4d", 0, 0.5, 0.25], ["F", "4e", 0, 0, 0.2665], ["F", "8i", 0.2801, 0, 0], ["F", "8j", 0.2672, 0.5, 0]], "relaxed_in": "r²SCAN", "starting_structure": "a calculated one from the Alexandria database"}, "values": {"electron_mass_mₑ": 1.8, "electron_masses_by_direction_mₑ": {"in the ab plane": 1.4, "along c": 4.2}, "electron_density_of_states_mass_mₑ": 3.4, "effective_density_of_conduction_states_at_300_K_per_cm3": 1.5e+20, "distance_to_the_next_conduction_band_of_its_spin_eV": 0.01, "hole_mass_mₑ": 0.61, "hole_masses_by_direction_mₑ": {"in the ab plane": 9.1, "along c": 0.21}, "hole_density_of_states_mass_mₑ": 2.1, "effective_density_of_valence_states_at_300_K_per_cm3": 7.9e+19, "distance_to_the_next_valence_band_of_its_spin_eV": 0.09}, "ground_state": {"method": "r²SCAN", "program": "dft", "energy_above_hull_meV_per_atom": 5, "magnetic_order": "antiferromagnetic"}, "notes_on_the_results": {"notes": ["The real crystal may be a metal, without these band edges.", "The remaining notes are on the crystal's structure and ground state.", "The crystal's relaxation began in space group Im-3m with 20 atoms in the primitive cell, and didn't keep that symmetry.", "Against the structure on which the magnetic orders were first compared, the lowest one's relaxation strains the crystal by up to 1.8% and shifts atoms by up to 0.14 Å.", "Without a U, the gap in r²SCAN of a compound with moments on an open d shell can be several times too narrow."]}, "run_times": {"this_property": ["r²SCAN single point with band energies, 10 runs (40 atoms, 256 k-points, spin-polarised): from 74 s (bands at 18 k-points) to 6.9 min (bands at 237 k-points) on 16 vCPUs, summing to 34 min.", "BoltzTraP2, band interpolation and Boltzmann transport (40 atoms, 12 bands, 608 irreducible k-points): 13 s on 4 vCPUs (AMD EPYC).", "Together these used 9.1 vCPU-hours."]}}